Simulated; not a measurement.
{"formula": "Sc4AsS2", "space_group": "Cmcm", "property": "relaxed structure and formation energy", "method": {"name": "r²SCAN", "program": "dft", "known_error": "On compounds other than oxides and halides in our tests, it missed measured formation enthalpies by 0.06 eV per atom and volumes by 1.6% on average. Its competing phases and elements may have used any of our builds. Put on one zero, their energies agreed within 0.13 meV per atom in nine of ten, but about one magnetic run in fifty ended in another state."}, "notes": ["A learned potential took the relaxation's first steps, and DFT finished it. No distortion of lower symmetry was looked for, except any that an order of spins or orbitals brings, so the crystal may be unstable against one.", "The hull is built from a list of measured and predicted phases of these elements, in the same method. Most of those were relaxed by a learned potential and then loosely by DFT, which in a few left the potential's cell as it was.", "In our tests the cohesive energies of 22 transition metals missed by 0.4 eV per atom on average, and a compound carries its elements' errors in proportion.", "The states at the Fermi level are averaged over about 0.1 eV.", "A label such as Sc1 counts that element's sites, in the structure's order.", "The formation energy is relative to hcp Sc (ferromagnetic in r²SCAN, unlike the real metal; the moments lower that metal by about 40 meV per Sc atom), black As (not its usual form) and orthorhombic S₈.", "Our list of phases has no other structure of this formula, so none was compared."], "structure": {"cell": {"a": 3.698, "b": 11.968, "c": 12.138}, "sites": [["Sc", "4a", 0, 0, 0], ["Sc", "4c", 0, 0.4445, 0.25], ["Sc", "8f", 0, 0.2705, 0.6216], ["As", "4c", 0, 0.1074, 0.25], ["S", "8f", 0, 0.3648, 0.0612]], "relaxed_in": "r²SCAN", "before_relaxation": {"source": "a calculated one from the Open Quantum Materials Database", "space_group": "Cmcm", "cell": {"a": 3.697, "b": 11.979, "c": 12.174}, "sites": [["Sc", "4a", 0, 0, 0], ["Sc", "4c", 0, 0.4438, 0.25], ["Sc", "8f", 0, 0.2718, 0.6216], ["As", "4c", 0, 0.1069, 0.25], ["S", "8f", 0, 0.3643, 0.0616]]}}, "values": {"formation_energy_eV_per_atom": -1.677, "energy_above_hull_meV_per_atom": 11, "cohesive_energy_eV_per_atom": 5.23, "band_gap_eV": 0.0, "states_at_fermi_level_per_eV_per_atom": 0.54, "unenhanced_sommerfeld_coefficient_mJ_per_K2_per_mol_of_atoms": 1.28, "density_g_per_cm3": 3.94, "volume_Å3_per_atom": 19.19, "magnetic_order": "none", "dimensions_of_bonding": 3, "is_polar": false, "nearest_neighbours_Å": {"Sc–S": 2.48, "Sc–As": 2.69}, "neighbours": {"Sc1": "4 S at 2.57 Å, 2 As at 3.30 Å and 12 Sc at 3.56 to 3.70 Å [ScS₄As₂ octahedron, uneven bonds]", "Sc2": "2 S at 2.48 Å, 2 As at 2.69 Å and 12 Sc at 3.53 to 3.75 Å", "Sc3": "3 S (1 at 2.49 and 2 at 2.56 Å), 2 As at 2.83 Å and 11 Sc (1 at 3.12 and 10 at 3.52 to 3.75 Å)", "As": "8 Sc (2 at 2.69, 4 at 2.83 and 2 at 3.30 Å)", "S": "6 Sc at 2.48 to 2.57 Å"}, "lowest_mixture_of_other_formulas": [{"formula": "ScS", "space_group": "P6_3/mmc", "share_of_atoms": 0.571, "formation_energy_eV_per_atom": -2.123, "structure_is_by_analogy": true}, {"formula": "Sc7As3", "space_group": "I4/mcm", "share_of_atoms": 0.238, "formation_energy_eV_per_atom": -0.996, "structure_is_from": "the Materials Project"}, {"formula": "Sc5As3", "space_group": "Pnma", "share_of_atoms": 0.191, "formation_energy_eV_per_atom": -1.244, "structure_is_from": "the Materials Project"}], "energy_above_that_mixture_meV_per_atom": 11}, "notes_on_the_results": {"notes": ["Through its 2 As and 4 S, Sc1 shares edges with 12 Sc, and corners with 10 Sc (Sc–S/As–Sc 134 to 180°). Through its 2 As and 2 S, Sc2 shares edges with 6 Sc, and corners with 12 Sc (Sc–S/As–Sc 87 to 176°). Through its 2 As and 3 S, Sc3 shares edges with 9 Sc, and corners with 11 Sc (Sc–S/As–Sc 89 to 180°).", "The relaxed crystal is itself among the listed phases, one from OQMD.", "No lower state came from starting with parallel or opposed spins."]}, "run_times": {"relaxation_and_ground_state": ["The learned potential PET-MAD, first guess at the structure, which DFT may not use (14 atoms): 12 s on 4 vCPUs (AMD EPYC).", "r²SCAN single point, 2 runs (14 atoms): 15 s (180 k-points, light settings) and 25 s (40 k-points, spin-polarised) on 4 vCPUs (AMD EPYC).", "r²SCAN single point, 10 runs: from 9 s (14 atoms, 324 k-points) to 25 s (28 atoms, 90 k-points, spin-polarised, light settings) on 16 vCPUs, summing to 2.5 min.", "r²SCAN relaxation (14 atoms, 180 k-points, 5 steps): 14 s on 16 vCPUs (AMD EPYC).", "r²SCAN single point with band energies (14 atoms, 192 k-points, bands at 147 k-points): 15 s on 16 vCPUs (AMD EPYC).", "Together these used 52 vCPU-minutes."]}}